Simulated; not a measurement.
{"formula": "Ba2Pd12Si7", "space_group": "P-6", "property": "Bader charges", "method": {"name": "r²SCAN, with Bader's analysis of the density", "program": "our DFT code", "known_error": "In our tests on over 100 crystals, our DFT code's and VASP's mean charges of an element differed by 0.01 e in the median, and by about 0.3 e at most, in perchlorates, where our DFT code's match a calculation with all the electrons."}, "notes": ["Sites are numbered by element in the order of the structure's list, and are given only where an element's atoms differ by 0.05 e or more.", "A Bader charge is not an oxidation state: in a salt it's usually smaller, and in an alloy it also counts how the atoms share the space.", "Our own script averages the atoms' charges, and gives any maximum of the density on a bond between two like atoms of a non-metal or metalloid to those atoms.", "Electrons between the atoms, as in an electride, count as an atom's unless the density has a maximum there."], "values": {"mean_charges_e": {"Ba": 1.2, "Pd": -0.49, "Si": 0.5}, "charges_of_unlike_sites_e": {"Pd1": -0.53, "Pd2": -0.61, "Pd3": -0.52, "Pd4": -0.3, "Si1": 0.77, "Si2": 0.44, "Si3": 0.47}, "mean_basin_volumes_Å3": {"Ba": 22.3, "Pd": 17.7, "Si": 13.3}}, "structure": {"cell": {"a": 10.25, "c": 3.844}, "sites": [["Ba", "1a", 0, 0, 0], ["Ba", "1d", "1/3", "2/3", 0.5], ["Pd", "3j", 0.1004, 0.3898, 0], ["Pd", "3j", 0.402, 0.2145, 0], ["Pd", "3k", 0.0484, 0.7635, 0.5], ["Pd", "3k", 0.5363, 0.0998, 0.5], ["Si", "1e", "2/3", "1/3", 0], ["Si", "3j", 0.0574, 0.6171, 0], ["Si", "3k", 0.2753, 0.0415, 0.5]], "relaxed_in": "r²SCAN", "starting_structure": "a calculated one from the Alexandria database"}, "ground_state": {"method": "r²SCAN", "program": "our DFT code", "energy_above_hull_meV_per_atom": 69, "magnetic_order": "none"}, "run_times": {"this_property": ["Our DFT code, r²SCAN single point with Bader charges (21 atoms, 325 k-points): 63 s on 16 vCPUs (Intel Xeon)."]}}